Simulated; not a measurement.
{"formula": "Ca5PoSe4", "space_group": "I4/m", "property": "electric field gradients and quadrupole couplings", "method": {"name": "r²SCAN+rVV10", "program": "dft", "known_error": "In our tests on 74 crystals, 83 quadrupole couplings of various elements lay typically 10% from the measured ones, and within 25% four times in five, though small ones can be far off."}, "notes": ["The gradients are for atoms at rest. Vzz is the tensor's principal value of largest size. A coupling is the size of eQVzz/h, for the isotope's tabulated quadrupole moment Q (Stone, IAEA, INDC(NDS)-0833, 2021). A site's number counts its element's sites in the structure's order.", "Spin–orbit coupling is left out, which can move the gradients at and beside Po. In our tests it moved some heavy elements' by next to nothing, and Bi's in Bi₂Se₃ by over half.", "We haven't compared a gradient at Po with measurement, so the known error doesn't cover it.", "The remaining notes are on the crystal's structure and ground state.", "Nearly all the compounds of Po from which the hull is built are copies of like elements' compounds, so a missing competing phase is likelier than usual.", "Without spin–orbit coupling, the gap in r²SCAN+rVV10 of a compound of Pb, Bi or Po can be far wider than the real one, as it is in PbTe and Bi₂Te₃.", "With spin–orbit coupling a gap in r²SCAN+rVV10 is usually too narrow, so it needn't be nearer the real one than the gap without."], "caution": "Some of these results are doubtful; see the notes after them.", "structure": {"cell": {"a": 9.529, "c": 6.056}, "sites": [["Ca", "2a", 0, 0, 0], ["Ca", "8h", 0.1866, 0.3935, 0], ["Po", "2b", 0, 0, 0.5], ["Se", "8h", 0.1034, 0.6986, 0]], "relaxed_in": "r²SCAN+rVV10", "starting_structure": "a guess, made by putting other elements into another crystal's structure, with its cell estimated from like compounds, by learned potentials and a fit to DFT's volumes"}, "values": {"sites": {"Ca1": {"Vzz_1e21_V_per_m2": -1.4, "asymmetry": 0.0, "Vzz_axis": "along c (towards a neighbouring Po)", "isotope": "43Ca", "quadrupole_coupling_size_MHz": 1.38, "highest_NQR_line_MHz": 0.296}, "Ca2": {"Vzz_1e21_V_per_m2": -0.62, "asymmetry": 0.84, "Vzz_axis": "at right angles to c (along its bonds to Po and Se)", "isotope": "43Ca", "quadrupole_coupling_size_MHz": 0.607, "highest_NQR_line_MHz": 0.12}, "Po": {"Vzz_1e21_V_per_m2": -6.75, "asymmetry": 0.0}, "Se": {"Vzz_1e21_V_per_m2": -1.73, "asymmetry": 0.1}}}, "ground_state": {"method": "r²SCAN+rVV10", "program": "dft", "energy_above_hull_meV_per_atom": 36, "magnetic_order": "none"}, "notes_on_the_results": {"notes": ["Where the asymmetry is near 1, Vzz's sign and axis say little."]}, "run_times": {"this_property": ["r²SCAN+rVV10 single point with electric field gradients (10 atoms, 160 k-points): 33 s on 4 vCPUs (Intel Xeon)."]}}